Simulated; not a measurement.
{"formula": "YSc2", "space_group": "Cm", "property": "magnetic ground state among collinear orders", "method": {"name": "r²SCAN", "program": "dft", "known_error": "On metals with no moment on V to Ni or in an f shell in our tests, it told rightly whether a magnet has a net moment or is an antiferromagnet in 4 of 7, gave moments to 7 of 18 that have no magnetic order, and made weak magnets' moments several times too large. Its competing phases and elements may have used any of our builds. Put on one zero, their energies agreed within 0.13 meV per atom in nine of ten, but about one magnetic run in fifty ended in another state."}, "notes": ["The moments are spins alone, and a site's is that within a sphere whose radius is about 0.4 of its atom's shortest bond.", "A label such as Y1 counts that element's sites, in the structure's order.", "r²SCAN can give a metal moments that are too large, or that the real one lacks, and can choose the wrong order."], "caution": "Some of these results are doubtful; see the notes after them.", "structure": {"cell": {"a": 12.521, "b": 3.418, "c": 8.074, "beta": 104.95}, "sites": [["Y", "2a", 0, 0, 0], ["Y", "2a", 0.3278, 0, 0.656], ["Sc", "2a", 0.0538, 0, 0.5966], ["Sc", "2a", 0.3813, 0, 0.2725], ["Sc", "2a", 0.6625, 0, 0.3249], ["Sc", "2a", 0.7198, 0, 0.941]], "relaxed_in": "r²SCAN", "starting_structure": "a calculated one from the Alexandria database"}, "values": {"magnetic_order": "ferromagnetic", "kind_of_order_is_decided_in_this_method": false, "net_moment_μB_per_formula_unit": 2.04, "magnetisation_T": 0.28, "site_moments_μB": {"Y1": 0.31, "Y2": 0.32, "Sc1": 0.48, "Sc2": 0.49, "Sc3": 0.45, "Sc4": 0.52}, "spin_polarisation_at_fermi_level_percent": -9, "list_of_orders": [{"order": "parallel spins", "energy_meV_per_magnetic_atom": 0}, {"order": "spins opposed in none of the Sc2–Y2 pairs at 3.33 Å, all of the Sc1–Y2 pairs at 3.34 Å, all of the Sc4–Y1 pairs at 3.38 Å and none of the Sc2–Y2 pairs at 4.85 Å (0.2 to 0.5 μB on only 3/4 of the Sc)", "energy_meV_per_magnetic_atom": 6.6}, {"order": "spins opposed in all of the Sc2–Y2 pairs at 3.33 Å, none of the Sc1–Y2 pairs at 3.34 Å and all of the Sc2–Y2 pairs at 4.85 Å (0.4 μB on only half of the Sc)", "energy_meV_per_magnetic_atom": 6.8}]}, "ground_state": {"method": "r²SCAN", "program": "dft", "energy_above_hull_meV_per_atom": 49}, "notes_on_the_results": {"notes": ["By their coarse meshes of k-points, the list's energies can be several meV off.", "The polarisation is averaged over about 0.1 eV, and is negative since it favours the minority spin.", "Another structure of this formula, one from Alexandria in space group C2/m, lies 11 meV per atom below the crystal.", "The magnetic order is undecided, since the lowest states are too close to rank with confidence. One of them has opposed spins and no net moment, and the values are for another.", "This is the lowest state found from 46 collinear starts. The list's distances and energies, per Y or Sc atom, are from rougher runs with fewer k-points, on the structure relaxed from parallel spins. With the two compared states relaxed and with the full k-points, the best other state (spins opposed in all of the Sc2–Y2 pairs at 3.33 Å, none of Sc1–Y2 at 3.34 Å and all of Sc2–Y2 at 4.85 Å) lies 1.9 meV per Y or Sc atom higher. The list leaves out further states, from +7.1 up."]}}